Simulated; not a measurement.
{"formula": "Rb5Co2O4", "space_group": "P-1", "property": "orbital make-up of the electronic states", "method": {"name": "r²SCAN, with Löwdin's projections of the states", "program": "our DFT code", "known_error": "In our tests on 61 crystals, our DFT code and VASP agreed within 0.05 eV on a centre and 1 point on a share nine times in ten, but another choice of orbitals often changes a share by 10 to 60% of itself, and typically moves a centre by 0.1 eV, or by 0.3 for an early metal's d and 0.7 for a metal's p."}, "notes": ["Our DFT code projects the states on free atoms' orbitals, made orthogonal by Löwdin's method, and our own script averages over energy, so counts and shares are approximate.", "The remaining notes are on the crystal's structure and ground state.", "r²SCAN can choose the wrong magnetic order, or give one to a crystal that really has none.", "r²SCAN puts the magnetic metals Cr, Fe and Co too low in energy beside many of their compounds, so this crystal's energy above the hull may be too high."], "caution": "The crystal's structure or ground state is in some doubt; see the notes after the results.", "structure": {"cell": {"a": 6.932, "b": 9.193, "c": 9.569, "alpha": 62.03, "beta": 90, "gamma": 71.86}, "sites": [["Rb", "2i", 0.0989, 0.1692, 0.2215], ["Rb", "2i", 0.0985, 0.5607, 0.2223], ["Rb", "2i", 0.2664, 0.9513, 0.9762], ["Rb", "2i", 0.384, 0.3559, 0.6362], ["Rb", "2i", 0.3765, 0.8342, 0.6146], ["Co", "2i", 0.0171, 0.2078, 0.5791], ["Co", "2i", 0.39, 0.4248, 0.971], ["O", "2i", 0.1838, 0.8027, 0.3082], ["O", "2i", 0.2312, 0.2076, 0.4808], ["O", "2i", 0.3167, 0.2663, 0.9558], ["O", "2i", 0.3143, 0.6441, 0.9489]], "relaxed_in": "r²SCAN", "starting_structure": "a calculated one from the Materials Project"}, "values": {"filled_shells": null, "shares_of_the_band_edges_percent": null}, "ground_state": {"method": "r²SCAN", "program": "our DFT code", "energy_above_hull_meV_per_atom": 4, "magnetic_order": "antiferromagnetic"}, "notes_on_the_results": {"notes": ["A run for this analysis departs from the ground state's: the gap between the same k-points is 0.62 eV in place of 0.80. So one of the two isn't converged, or they are in different states. For that reason its figures, which follow, don't count as the crystal's values. Filled states per atom, of the shells that this analysis covers, with their centre, and in brackets their mean energies around the 10% and the 90% mark: Rb 4p, 5.9 electrons at −12.52 eV (−12.96 to −12.14); Co 3d, 7.4 electrons at −2.61 eV (−5.75 to −0.37); O 2p, 5.2 electrons at −3.83 eV (−5.60 to −2.10). Energies are from the valence-band top, and states are counted down to −12 eV, or −17 for Rb 4p. A shell may have gaps between its marks, and a little weight in a distant band can pull either one far out. The highest energy at which Rb 4p holds most of the states is −12.06 eV, and the next band begins 5.40 eV above that.", "A run for this analysis departs from the ground state's: the gap between the same k-points is 0.62 eV in place of 0.80. So one of the two isn't converged, or they are in different states. For that reason its figures, which follow, don't count as the crystal's values. States within 0.3 eV of the valence-band top: 95% Co 3d and 5% in other orbitals. The highest filled state itself is 95% Co 3d and 5% in other orbitals. States within 0.3 eV of the conduction-band bottom: 74% Co 3d, 20% O 2p and 6% in other orbitals. The lowest empty state itself is 74% Co 3d, 19% O 2p and 7% in other orbitals. The analysis covers only Co 3d and O 2p, so any other shell, such as the s of Rb and Co, counts among the other orbitals, however large its part.", "The remaining notes are on the crystal's structure and ground state.", "Without a U, the gap in r²SCAN of a compound with moments on an open d shell can be several times too narrow."]}, "run_times": {"this_property": ["Our DFT code, r²SCAN single point with density of states, 2 runs (22 atoms, 504-point k-mesh for the density of states, spin-polarised): 18 min (80 k-points) and 21 min (210 k-points) on 16 vCPUs (AMD EPYC)."]}}